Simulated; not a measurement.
{"formula": "CaIrF6", "space_group": "R-3", "property": "vacancy", "of": {"defect": "Ca vacancy", "charge": 0}, "method": {"name": "r²SCAN supercell, relaxed in a fixed cell", "program": "dft", "known_error": "In 25 pure metals the vacancy's energy was 0.3 eV from the measured one on average and up to 1.1 eV off, and five vacancies other than O's in compounds with a gap were 0.2 to 1.1 eV too low; no alloy or metallic compound was checked, and of magnetic compounds only two oxides, whose O vacancies were 0.3 and 0.9 eV too high."}, "notes": ["It is in a ferromagnetic supercell of 64 atoms that repeats every 10.6 Å.", "In the compound the chemical potential of Ca is at most its element's, and wherever it is lower, the vacancy costs less by as much.", "Only the neutral defect was calculated, though in a crystal with a gap a charged one may cost less.", "The values leave out spin–orbit coupling.", "The remaining notes are on the crystal's structure and ground state.", "With spin–orbit coupling a gap in r²SCAN is usually too narrow, so it needn't be nearer the real one than the gap without.", "The magnetic orders were compared without spin–orbit coupling, which is strong on Ir, and can change which is lowest.", "r²SCAN can choose the wrong magnetic order, or give one to a crystal that really has none."], "caution": "Some of these results are doubtful; see the notes after them.", "values": {"formation_energy_with_its_atom_put_in_its_element_eV": 9.66, "the_same_with_no_atom_moved_eV": 10.51, "element_as": "fcc Ca (space group Fm-3m)", "change_of_net_moment_muB": 2.0}, "structure": {"cell": {"a": 5.29, "c": 14.804}, "sites": [["Ca", "3a", 0, 0, 0], ["Ir", "3b", 0, 0, 0.5], ["F", "18f", 0.0325, 0.3752, 0.2441]], "relaxed_in": "r²SCAN", "starting_structure": "a calculated one, made by putting other elements into a structure from the Materials Project or the Crystallography Open Database and relaxing it with the learned potential PET-OMat"}, "ground_state": {"method": "r²SCAN", "program": "dft", "energy_above_hull_meV_per_atom": 0, "magnetic_order": "ferromagnetic", "kind_of_order_is_decided_in_this_method": false}, "notes_on_the_results": {"notes": ["Relaxing moves the nearest atoms: 6 F by 0.07 Å outwards.", "The crystal's gap in r²SCAN is 0.47 eV, and the vacancy leaves 2.1 electrons in it, about 0.1 eV above the valence band, and 2.0 empty states about 0.1 eV above the valence band.", "Many real oxides, nitrides and halides trap a hole on one or two anions beside a cation's vacancy, and a functional without exact exchange tends to spread it. So such a vacancy's empty levels may lie much deeper in the gap, and nothing here shows that it is a shallow acceptor.", "A learned potential (PET-OMat) gave DFT its first guess, and found no other low minimum by pushing the atoms around this vacancy. Two further starting structures for DFT had a new bond between two of the vacancy's anions. Those gave no clearly lower form.", "The remaining notes are on the crystal's structure and ground state.", "The magnetic order is undecided, since the lowest states are too close to rank with confidence.", "The gap depends on the order: in r²SCAN and on the same k-points, another state, with opposed spins and no net moment, has a gap that is 0.09 eV wider.", "Without a U, the gap in r²SCAN of a compound with moments on an open d shell can be several times too narrow.", "Spin–orbit coupling takes the ground state's largest spin moment from 0.52 to 0.33 μB."]}, "run_times": {"this_property": ["The learned potential PET-OMat, relaxations of a supercell with a vacancy (63 atoms, 1 defect position): 85 s on 16 vCPUs (AMD EPYC).", "r²SCAN relaxation in a fixed cell, 4 runs (16 k-points, spin-polarised): from 38 s (63 atoms, 7 steps) to 6.0 min (63 atoms, 13 steps) on 16 vCPUs (AMD EPYC), summing to 11 min.", "r²SCAN single point, 8 runs (63 atoms, spin-polarised): from 20 s to 84 s (both of those: 16 k-points) on 16 vCPUs (AMD EPYC), summing to 6.9 min.", "r²SCAN single point (8 atoms, 128 k-points, spin-polarised): 8 s on 4 vCPUs (AMD EPYC).", "Together these used 5.2 vCPU-hours.", "Its runs, timed or not, include those on the perfect crystal, but not any shared ones behind its element's energy."]}}